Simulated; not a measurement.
{"formula": "LaBiOSe2", "space_group": "P4/nmm", "property": "surface energy and band edges", "of": {"face": "(0 0 1)", "termination": "Se, with Bi at 0.45 Å beneath it as cut"}, "method": {"name": "r²SCAN+rVV10 on a slab, with HSE06 for the band edges that are marked so", "program": "dft", "known_error": "In our tests on ten faces, ionisation energies were on average 0.4 eV off in HSE06 and 0.8 in r²SCAN, and up to 1.1 and 1.7 too low (MgO), and seven faces' affinities 0.3 and 0.4 eV off on average, and up to 0.9 and 1.2; the surface energy is untested."}, "notes": ["The band edges are the crystal's own, and leave out the face's states in the gap.", "Layers, chains or molecules can stay where the learned potential left them, with forces under the limit, so the outer atoms' moves are unsure.", "The cut breaks only long contacts, 11.8 Bi–Se (3.44 Å) per nm², for the two new faces together.", "The slab is bare and stoichiometric. A learned potential (PET-OMat) chose its cut and starting positions, from which r²SCAN+rVV10 relaxed it, with its middle held. A reconstruction may have been missed.", "The remaining notes are on the crystal's structure and ground state.", "The ground state's two gaps alone don't show whether spin–orbit coupling has inverted the bands.", "Without spin–orbit coupling, the gap in r²SCAN+rVV10 of a compound of Pb, Bi or Po can be far wider than the real one, as it is in PbTe and Bi₂Te₃.", "With spin–orbit coupling a gap in r²SCAN+rVV10 is usually too narrow, unless the bands are inverted, so it needn't be nearer the real one than the gap without."], "caution": "Some of these results are doubtful; see the notes after them.", "values": {"surface_energy_J_per_m2": 0.28, "ionisation_energy_eV": 5.62, "electron_affinity_eV": 4.75, "ionisation_energy_hse06_eV": 5.72, "electron_affinity_hse06_eV": 4.7, "gap_at_face_eV": 0.61, "filled_surface_states_above_valence_top_eV": 0.26, "tensile_surface_stress_averaged_over_directions_N_per_m": 0.4, "outer_atoms_move_out_from_slab_middle_A": {"Se": 0.0}}, "structure": {"origin_choice": 2, "cell": {"a": 4.122, "c": 14.644}, "sites": [["La", "2c", 0.25, 0.25, 0.0829], ["Bi", "2c", 0.25, 0.25, 0.6328], ["O", "2a", 0.75, 0.25, 0], ["Se", "2c", 0.25, 0.25, 0.3978], ["Se", "2c", 0.25, 0.25, 0.8121]], "relaxed_in": "r²SCAN+rVV10", "starting_structure": "a calculated one from the Materials Project", "slab": {"atoms": 20, "thickness_A": 29.3, "surface_cell": {"a": 4.12, "b": 4.12, "gamma": 90.0}}}, "ground_state": {"method": "r²SCAN+rVV10", "program": "dft", "energy_above_hull_meV_per_atom": 0, "magnetic_order": "none"}, "notes_on_the_results": {"notes": ["The values leave out spin–orbit coupling, which takes the crystal's gap from 0.87 to 0.33 eV, and can move both band edges. If it inverts the bands, the real face may have states that cross the gap."]}, "run_times": {"this_property": ["The learned potential PET-OMat, first guess at the structure, which DFT may not use (10 atoms): 7 s on 4 vCPUs (Intel Xeon).", "The learned potential PET-OMat, screening and relaxations of candidate slabs (at most 128 atoms, 14 faces): 4.9 min on 16 vCPUs (AMD EPYC).", "r²SCAN+rVV10 relaxation in a fixed cell (10 atoms, 36 k-points, cell with vacuum, 6 steps): 22 s on 4 vCPUs (AMD EPYC).", "r²SCAN+rVV10 relaxation in a fixed cell (20 atoms, 36 k-points, cell with vacuum, 2 steps): 21 s on 16 vCPUs (AMD EPYC).", "r²SCAN+rVV10 single point, 4 runs: from 9 s (10 atoms, 16 k-points, cell with vacuum) to 31 s (20 atoms, 49 k-points, cell with vacuum) on 4 vCPUs (AMD EPYC), summing to 62 s.", "r²SCAN+rVV10 single point with band energies (20 atoms, 49 k-points, bands at 23 k-points, cell with vacuum): 15 s on 16 vCPUs (AMD EPYC).", "r²SCAN+rVV10 single point with band energies (10 atoms, 98 k-points, bands at 1 k-point): 12 s on 4 vCPUs (AMD EPYC).", "HSE06 single point with band energies (10 atoms, 98 k-points, bands at 2 k-points): 52 s on 16 vCPUs (AMD EPYC).", "HSE06 single point (10 atoms, 16 k-points, cell with vacuum): 53 s on 16 vCPUs (AMD EPYC).", "Together these used 2.0 vCPU-hours."]}}